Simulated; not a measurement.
{"formula": "Mg5Al2", "space_group": "C2/m", "property": "Bader charges", "method": {"name": "r²SCAN, with Bader's analysis of the density", "program": "our DFT code", "known_error": "In our tests on over 100 crystals, our DFT code's and VASP's mean charges of an element differed by 0.01 e in the median, and by about 0.3 e at most, in perchlorates, where our DFT code's match a calculation with all the electrons."}, "notes": ["Sites are numbered by element in the order of the structure's list, and are given only where an element's atoms differ by 0.05 e or more.", "A Bader charge is not an oxidation state: in a salt it's usually smaller, and in an alloy it also counts how the atoms share the space.", "Our own script averages the atoms' charges, and gives any maximum of the density on a bond between two like atoms of a non-metal or metalloid to those atoms.", "Electrons between the atoms, as in an electride, count as an atom's unless the density has a maximum there."], "caution": "The crystal's structure or ground state is in some doubt; see the notes after the results.", "values": {"mean_charges_e": {"Mg": 1.23, "Al": -3.08}, "charges_of_unlike_sites_e": {"Mg1": 1.04, "Mg2": 1.33, "Mg3": 1.23}, "mean_basin_volumes_Å3": {"Mg": 9.4, "Al": 48.0}}, "structure": {"cell": {"a": 9.636, "b": 4.364, "c": 6.871, "beta": 97.9}, "sites": [["Mg", "2a", 0, 0, 0], ["Mg", "4i", 0.1397, 0, 0.4287], ["Mg", "4i", 0.286, 0, 0.8574], ["Al", "4i", 0.4286, 0, 0.2945]], "relaxed_in": "r²SCAN", "starting_structure": "a calculated one from the Alexandria database"}, "ground_state": {"method": "r²SCAN", "program": "our DFT code", "energy_above_hull_meV_per_atom": 39, "magnetic_order": "none"}, "notes_on_the_results": {"notes": ["The remaining notes are on the crystal's structure and ground state.", "Another structure of this formula, one built by analogy with a form of Mg₅Ga₂, in space group Ibam, lies 5 meV per atom below the crystal."]}, "run_times": {"this_property": ["Our DFT code, r²SCAN single point with Bader charges (7 atoms, 756 k-points): 5 s on 16 vCPUs (AMD EPYC)."]}}